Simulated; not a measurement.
{"formula": "Ag2V4O11", "space_group": "C2/m", "property": "point defect", "of": {"defect": "interstitial Ag"}, "method": {"name": "HSE06 supercell at one k-point, with the atoms held where r²SCAN left them after a search in PBEsol, and corrected for its size", "program": "VASP 6.6.1, with our DFT code for the band gap and the permittivities, and pydefect 0.10.1 for the correction"}, "notes": ["Charges from +3 to −1 were calculated, in a supercell of 102 atoms whose images lie 10.1 Å apart. There, at one mean-value k-point, away from Γ, VASP relaxed ten defect structures with PBEsol, and then, with r²SCAN, the best at each charge that the defect held. A relaxation stops, often at its first step in the second functional, once it is predicted to gain under 4 meV more in the first or 8 meV in the second, and that gain is counted. One that runs out of steps may have up to 50 meV left. The size correction (after Kumagai and Oba) uses a static permittivity of 10 to 51 by axis.", "Where Ag has a partly filled d or f shell, its levels are less sure, since its structures and spins come from semilocal functionals, and a hybrid too can misplace such a shell.", "Only its likeliest places were calculated, so a lower one may have been missed. Only the nearest neighbours are listed, so longer bonds may be left out.", "A shallow level's depth isn't the hybrid's own, since the model takes its mass and permittivity from the study in r²SCAN.", "The remaining notes are on the crystal's structure and ground state.", "r²SCAN puts Cu's and Ag's filled d levels too high, so such a compound's gap is typically 0.8 to 1.5 eV too narrow, and can close."], "caution": "Some of these results are doubtful; see the notes after them.", "structure": {"cell": {"a": 15.271, "b": 3.542, "c": 9.449, "beta": 127.24}, "sites": [["Ag", "4i", 0.1172, 0, 0.7261], ["V", "4i", 0.1461, 0, 0.15], ["V", "4i", 0.3663, 0, 0.5776], ["O", "2a", 0, 0, 0], ["O", "4i", 0.1652, 0, 0.4092], ["O", "4i", 0.1782, 0, 0.0172], ["O", "4i", 0.3187, 0, 0.3584], ["O", "4i", 0.3465, 0, 0.7819], ["O", "4i", 0.5005, 0, 0.3119]], "relaxed_in": "r²SCAN", "starting_structure": "a measured one from the Crystallography Open Database"}, "values": {"host_band_gap_eV": 1.9, "stable_charges": [1, 0], "transition_levels": [{"charges": "+1/0", "above_valence_band_eV": 1.87, "below_conduction_band_eV": 0.03, "kind": "shallow donor"}]}, "ground_state": {"method": "r²SCAN", "program": "our DFT code", "energy_above_hull_meV_per_atom": 4, "magnetic_order": "none"}, "notes_on_the_results": {"notes": ["VASP then ran HSE06 on two of the defect's structures and on the perfect cell, with the atoms held. Those are the states that were stable in r²SCAN or might become so, with any other spin that lay lowest in PBEsol but that neither of the two could hold, and the hybrid hasn't tested any other charge. The valence-band top is the perfect cell's highest level, moved by r²SCAN's step from its k-point to the true top, and the gap of 1.9 eV is HSE06's by our DFT code.", "As the Fermi level rises through the gap, the defect's charge goes from +1 to 0. (+1/0) is shallow: no deeper state of its electron was found, and a hydrogen-like model with a calculated band mass of 1.5 free-electron masses binds it by roughly 0.027 eV. No negative state was found to be stable in the gap.", "Counting from the valence-band top, the study from r²SCAN's energies, in the same gap, has (+1/0) shallow, about 0.027 eV from the conduction-band bottom by a hydrogen-like model.", "At a charge of +1, it has 4 O at 2.15 to 2.38 Å.", "In HSE06 some of the charge is in a band at a charge of 0, so that state is left out.", "These further numbers aren't settled. A state at a charge of 0 isn't counted, since some of the charge is in a band. If it is counted, then by HSE06's own states, at +1 and 0, (+1/0) lies 0.28 eV below the conduction-band bottom. The energy of so spread an electron depends on the cell. At its one k-point, the perfect crystal's lowest empty level lies 0.00 eV above the conduction-band bottom, and the electron gains up to 0.11 eV by exchange with itself."], "on_the_method": {"known_error": "This sort of defect wasn't checked systematically, but donors' levels deeper than 0.1 eV were 0.3 eV from measured ones on average, and anion vacancies' 0.5 eV."}}, "run_times": {"this_property": ["Our DFT code, r²SCAN single point (17 atoms, 48 k-points): 9 s on 4 vCPUs (AMD EPYC).", "Our DFT code, HSE06 single point with band energies (17 atoms, 81 k-points, bands at 8 k-points): 3.9 min on 16 vCPUs (AMD EPYC).", "Our DFT code, r²SCAN single point with band energies (17 atoms, 108 k-points, bands at 4 k-points): 21 s on 4 vCPUs (AMD EPYC).", "Our DFT code, r²SCAN DFPT Γ-point phonons, permittivity and Born charges with their ground state (17 atoms, 120 k-points, further k-points of its own for the field's response): 73 s on 16 vCPUs (AMD EPYC).", "pydefect, finite-size charge corrections, 11 runs: 2 to 3 s each on 4 vCPUs, summing to 31 s.", "Its runs, timed or not, include those on the perfect crystal, and the semilocal search for the defect's structures."]}}